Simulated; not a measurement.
{"formula": "Y2IrSb", "space_group": "Amm2", "property": "electric field gradients and quadrupole couplings", "method": {"name": "r²SCAN", "program": "dft", "known_error": "These runs use's own PAW data, which differ from the ground state's."}, "notes": ["The gradients are for atoms at rest. Vzz is the tensor's principal value of largest size. A coupling is the size of eQVzz/h, for the isotope's tabulated quadrupole moment Q (Stone, IAEA, INDC(NDS)-0833, 2021). A site's number counts its element's sites in the structure's order.", "Spin–orbit coupling is left out, which can move the gradients at and beside Ir and Sb. In our tests it moved some heavy elements' by next to nothing, and Bi's in Bi₂Se₃ by over half."], "caution": "Some of these results are doubtful; see the notes after them.", "structure": {"cell": {"a": 4.285, "b": 4.061, "c": 11.156}, "sites": [["Y", "2a", 0, 0, 0], ["Y", "2b", 0.5, 0, 0.291], ["Ir", "2a", 0, 0, 0.747], ["Sb", "2b", 0.5, 0, 0.576]], "relaxed_in": "r²SCAN", "starting_structure": "a calculated one from the Alexandria database"}, "values": {"sites": {"Y1": {"Vzz_1e21_V_per_m2": -4.85, "asymmetry": 0.07}, "Y2": {"Vzz_1e21_V_per_m2": 5.02, "asymmetry": 0.56}, "Ir": {"Vzz_1e21_V_per_m2": 24.7, "asymmetry": 0.23, "Vzz_axis": "along b", "isotope": "191Ir", "quadrupole_coupling_size_MHz": 487, "highest_NQR_line_MHz": 246}, "Sb": {"Vzz_1e21_V_per_m2": -10.8, "asymmetry": 0.13, "isotope": "121Sb", "quadrupole_coupling_size_MHz": 141, "highest_NQR_line_MHz": 42.2}}}, "ground_state": {"method": "r²SCAN", "program": "dft", "energy_above_hull_meV_per_atom": 111, "magnetic_order": "none"}, "notes_on_the_results": {"notes": ["By Löwdin's projections in the DFT code, Ir's d orbitals hold 8.21 electrons, and dxy + dx²−y² − (dxz + dyz)/2 − dz² is −0.10, with z along the axis of Vzz. These counts move charge from anions to cations, so they compare only between sites with like neighbours, and to about 0.03 electron. A positive imbalance makes Vzz more positive, but uneven p orbitals, which aren't counted, often outweigh it.", "The gradient at Ir is less sure than the known error says.", "At Y1, Y2 and Sb, a coarser mesh of k-points may change the gradient by up to a quarter, or by 0.04 × 10²¹ V/m² where it is small."]}, "run_times": {"this_property": ["r²SCAN single point with electric field gradients (4 atoms, 10,200 k-points): 4.8 min on 4 vCPUs (Intel Xeon).", "r²SCAN single point with electric field gradients on a coarser k-mesh as a check (4 atoms, 4,200 k-points): 2.1 min on 4 vCPUs (Intel Xeon).", "r²SCAN single point (4 atoms, 2,112 k-points): 53 s on 4 vCPUs (Intel Xeon).", "Together these used 31 vCPU-minutes."]}}